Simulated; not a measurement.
{"formula": "SrNi2Sb2", "space_group": "P4/nmm", "property": "optical response and colour of a metal", "method": {"name": "r²SCAN", "program": "dft", "known_error": "In our tests on 21 metals, its reflectance near 633 nm missed the measured one by 4 percentage points in the median, but by 19 to 28 in copper, TiN and AuAl₂, and in an earlier test by 38 in VN."}, "notes": ["The spectrum is that of independent particles, without local fields or spin–orbit coupling. The free electrons' damping isn't calculated, but taken as 0.1 eV. The transitions between bands are smeared by 0.1 eV, and their lifetimes, which would smooth peaks and dips, are left out.", "A reflectance is a flat surface's at normal incidence, and the colour is that of its mirror reflection in daylight. They and ε are means over polarisations. The film is free-standing and has that mean ε, and the sunlight is AM1.5G. The sphere is far smaller than the wavelength, and a value for a range is a mean over photon energy. The dip is the lowest clear local minimum from 390 to 750 nm, and its place is only rough.", "The lowest plasmon is taken as the first energy at which ε₁ rises through zero with an ε₂ under 2, or under 5 if that zero is sharp. The strongest peak of energy loss can lie far higher. Over 8 eV ε₁ often grazes zero, so the plasmon can be many eV wide, and another zero could have counted. Its energy hasn't been tested against measurement."], "values": {"unscreened_plasma_energy_of_free_electrons_eV": 4.09, "least_unscreened_plasma_energy_over_polarisations_eV": 2.54, "polarisation_of_plasmon_and_onset": "across c", "lowest_plasmon_eV": 14.43, "interband_onset_eV": null, "reflectance_percent": {"450 nm": 31, "550 nm": 36, "633 nm": 45, "650 nm": 47}, "permittivity_at_633_nm": {"ε1": -2.2, "ε2": 8.6}, "dip_in_reflectance": {"wavelength_nm": 440, "reflectance_percent": 31}, "interband_ε2": {"0.5 eV": 54, "0.75 eV": 38, "1 eV": 23, "1.25 eV": 15, "1.5 eV": 11, "2 eV": 8.2, "3 eV": 7.6, "5 eV": 6.8}, "plasmonic_quality_−ε1/ε2_at_633_nm": 0.25, "colour_CIELAB": {"L*": 68, "a*": 5, "b*": 8, "C*": 9}, "sunlight_absorbed_by_an_opaque_piece_percent": 45, "daylight_through_a_10_nm_film_percent": 47, "width_of_hyperbolic_range_eV": 0.0, "absorption_of_a_small_sphere_in_water_um2_per_um3": {"400 to 700 nm": 23, "700 to 1350 nm": 9.2}, "mean_interband_ε2_from_800_to_2500_nm": 26}, "structure": {"origin_choice": 2, "cell": {"a": 4.498, "c": 10.205}, "sites": [["Sr", "2c", 0.25, 0.25, 0.2417], ["Ni", "2a", 0.75, 0.25, 0], ["Ni", "2c", 0.25, 0.25, 0.6227], ["Sb", "2b", 0.75, 0.25, 0.5], ["Sb", "2c", 0.25, 0.25, 0.8755]], "relaxed_in": "r²SCAN", "starting_structure": "a calculated one from the Open Quantum Materials Database"}, "ground_state": {"method": "r²SCAN", "program": "dft", "energy_above_hull_meV_per_atom": 6, "magnetic_order": "none"}, "notes_on_the_results": {"notes": ["The free electrons' plasma energy is 4.09 eV (4.7 across c and 2.5 along c). The plasmon is given for light polarised across c, where the crystal conducts best. That polarisation's ε₁ first rises through zero at 2.20 eV, but with an ε₂ of 8.7 that is too damped to count as a plasmon. The lowest zero that is sharp, or has little loss, is the plasmon at 14.43 eV.", "Up to 8 eV, the mean ε₂ of the transitions between bands has local peaks of 11 at 4.0 eV and 8.7 at 6.2 eV. For light polarised across c, the ε₂ of the transitions between bands is already over 1 at 0.3 eV, the lowest energy that is looked at, so no onset is given. A clear window, in which it stays under 1 just above the plasmon, is looked for only where the plasmon lies under 5 eV.", "At 633 nm, by axis, ε is −2.9 + 9.6i across c and −0.70 + 6.6i along c. Depending on the polarisation, it reflects 49% across c and 38% along c, a contrast of 11 points.", "Between 0.5 and 5 eV, a small sphere of it in water absorbs with its most prominent peak at 2.16 eV, where its cross-section for each volume is 25 μm² per μm³ and ε is 0.08 + 6.1i for the polarisation that absorbs most. By 5 eV that cross-section has risen further, to 67. The sphere's plasmon needs ε₁ near −3.5 and a small ε₂.", "From 5.90 eV to 6.27 eV, ε₁ is negative for one polarisation and positive for another, and that is the widest of several such stretches. But to count as hyperbolic it has to be larger in size than ε₂ in both, and no such range is 0.05 eV wide. Within that stretch it comes nearest at 6.15 eV, where ε is −1.2 + 8.6i across c and 1.2 + 9.0i along c.", "The remaining notes are on the crystal's structure and ground state.", "The crystal lies 6 meV per atom above another structure of this formula, one from our own calculations in space group C2/m."]}, "run_times": {"this_property": ["r²SCAN single point with independent-particle optics (10 atoms, 294 k-points, 147-point k-mesh for the optics, 168 bands, k·p interpolation between the k-points): 2.1 min on 4 vCPUs (AMD EPYC)."]}}